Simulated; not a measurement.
{"formula": "NiAu3", "space_group": "P4/mmm", "property": "electric field gradients and quadrupole couplings", "method": {"name": "r²SCAN", "program": "dft", "known_error": "In our tests on 74 crystals, none a known magnet or with a U, 83 quadrupole couplings lay typically 10% from the measured ones, but small ones can be far off, and in four salts with nearly degenerate d orbitals Fe's Mössbauer splittings were mostly 1.6 to 3 times too large."}, "notes": ["Spin–orbit coupling is left out, which can move the gradients at and beside Au. In our tests it moved some heavy elements' by next to nothing, and Bi's in Bi₂Se₃ by over half.", "The gradients are those of the magnetic state, whose order, uneven filling of the orbitals or slight distortion can give a site a gradient or an asymmetry that the structure's symmetry forbids."], "caution": "Some of these results are doubtful; see the notes after them.", "values": {"sites": null}, "structure": {"cell": {"a": 2.933, "c": 7.307}, "sites": [["Ni", "1a", 0, 0, 0], ["Au", "1b", 0, 0, 0.5], ["Au", "2h", 0.5, 0.5, 0.2206]], "relaxed_in": "r²SCAN", "starting_structure": "a calculated one from the Alexandria database"}, "ground_state": {"method": "r²SCAN", "program": "dft", "energy_above_hull_meV_per_atom": 54, "magnetic_order": "antiferromagnetic"}, "notes_on_the_results": {"notes": ["The gradients are for atoms at rest. Vzz is the tensor's principal value of largest size, in 10²¹ V/m², and η its asymmetry. C_Q is the size of eQVzz/h, for ¹⁹⁷Au, which has spin 3/2 and Q = +547 mb (Stone, IAEA, INDC(NDS)-0833, 2021). A site's number counts its element's sites in the structure's order. None is given as a value, since a gradient at Au didn't settle.", "The gradient at Au1 didn't settle, since its Vzz of about +0.25 changes by 0.13 on a coarser mesh of k-points.", "The gradient at Au2 didn't settle, since its Vzz of about −0.20 changes by 0.06 on a coarser mesh of k-points.", "Vzz at other sites: Ni −5.14.", "At another element's site that isn't called unsure, a coarser mesh of k-points may change the gradient by up to a quarter, or by 0.04 × 10²¹ V/m² where it is small.", "The remaining notes are on the crystal's structure and ground state.", "Learned potentials relaxed some other structures of this formula and put them higher, and DFT didn't calculate them, so one may still be lower.", "Only some starts reach its moments, and DFT often gives such a metal moments that the real one lacks, so this one's may not be real."]}, "run_times": {"this_property": ["r²SCAN single point with electric field gradients, 2 runs (8 atoms, spin-polarised, 800 eV cutoff): 47 s (1,728 k-points) and 74 s (3,087 k-points) on 16 vCPUs (AMD EPYC)."]}}